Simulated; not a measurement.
{"formula": "Sr6GeN2", "space_group": "C2/m", "property": "magnetic ground state among collinear orders", "method": {"name": "r²SCAN+rVV10", "program": "dft", "known_error": "On insulators without a U in our tests, it told rightly whether a magnet has a net moment or is an antiferromagnet in 124 of 135, missed measured ordered moments by 0.4 μB on average, and gave an order to 9 of 22 that really have none. Its competing phases and elements may have used any of our builds. Put on one zero, their energies agreed within 0.13 meV per atom in nine of ten, but about one magnetic run in fifty ended in another state."}, "notes": ["The moments are spins alone, and a site's is that within a sphere whose radius is about 0.4 of its atom's shortest bond.", "A label such as Sr1 counts that element's sites, in the structure's order."], "caution": "Some of these results are doubtful; see the notes after them.", "values": {"magnetic_order": "antiferromagnetic", "kind_of_order_is_decided_in_this_method": true, "net_moment_μB_per_formula_unit": 0.0, "site_moments_μB": {"Sr1": [0.02, -0.02], "Sr2": [0.01, -0.01], "Sr3": [0.01, -0.01], "N": [0.02, -0.02]}, "list_of_orders": [{"order": "the ground state's order (spins opposed in all of the N–Sr1 pairs at 2.53 Å and none of the N–N pairs at 4.05 Å)", "energy_meV_per_magnetic_atom": -15.7}, {"order": "spins opposed in all of the N–Sr1 pairs at 2.53 Å, all of the N–Sr2 pairs at 2.65 Å, half at 2.68 Å, half of the N–N pairs at 4.05 Å, all of the Sr1–Sr3 pairs at 4.99 Å and all of the Sr2–Sr2 pairs at 5.28 Å", "energy_meV_per_magnetic_atom": -12.9}, {"order": "spins opposed in all of the N–Sr1 pairs at 2.53 Å and all of the N–N pairs at 4.05 Å", "energy_meV_per_magnetic_atom": -11.2}, {"order": "parallel spins", "energy_meV_per_magnetic_atom": 0}]}, "structure": {"cell": {"a": 13.427, "b": 5.295, "c": 9.401, "beta": 123.09}, "sites": [["Sr", "4i", 0.0252, 0, 0.6875], ["Sr", "4i", 0.2861, 0, 0.4162], ["Sr", "4i", 0.3391, 0, 0.8957], ["Ge", "2a", 0, 0, 0], ["N", "4i", 0.1778, 0, 0.5818]], "relaxed_in": "r²SCAN+rVV10", "starting_structure": "a calculated one from the Alexandria database"}, "ground_state": {"method": "r²SCAN+rVV10", "program": "dft", "energy_above_hull_meV_per_atom": 85}, "notes_on_the_results": {"notes": ["By their coarse meshes of k-points, the list's energies can be several meV off.", "Spins are opposed in all of the N–Sr1 pairs at 2.51 Å and in none at 2.72 Å. Each spin is spread over several atoms or lies between them. The spin density's absolute value adds up to 1.49 μB per formula unit, and the moments within atomic spheres, without their signs, to 0.12. The state that counts as parallel spins has a net moment of 1.70 μB per formula unit.", "This is the lowest state found from 18 collinear starts. The list's distances and energies, per magnetic atom, are from rougher runs with fewer k-points, on the structure relaxed from parallel spins. With the two compared states relaxed and with the full k-points, this state lies 15.0 meV per magnetic atom below parallel spins. Most of the moment lies outside the spheres of the atoms that count as magnetic, so these energies aren't couplings between those atoms' spins. The list leaves out the starts that lost their opposed spins, or that were compared only on other k-points, and some higher states. The atoms that count as magnetic here are 1/3 of the Sr and all of the N.", "Another opposed order of its spins, which wasn't relaxed, may lie as low, and would have somewhat different moments and bands."]}}